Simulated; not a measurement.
{"formula": "ScPt8", "space_group": "I4/mmm", "property": "relaxed structure and formation energy", "method": {"name": "r²SCAN", "program": "our DFT code", "known_error": "On alloys and other crystals with few anions or none in our tests, it missed measured formation enthalpies by 0.05 eV per atom and volumes by 1.5% on average. Its competing phases and elements may have used any of our builds. Put on one zero, their energies agreed within 0.13 meV per atom in nine of ten, but about one magnetic run in fifty ended in another state."}, "notes": ["A learned potential took the relaxation's first steps, and DFT finished it. No distortion of lower symmetry was looked for, except any that an order of spins or orbitals brings, so the crystal may be unstable against one.", "The values with spin–orbit coupling rest on a further run, with no atom moved. All the others leave it out. In our tests on six compounds, our DFT code and VASP differed by 0.01 eV per atom on average in the coupling's effect on the formation energy.", "The hull is built from a list of measured and predicted phases of these elements, in the same method. Most of those were relaxed by a learned potential and then loosely by DFT, which in a few left the potential's cell as it was.", "In our tests the cohesive energies of 22 transition metals missed by 0.4 eV per atom on average, and a compound carries its elements' errors in proportion.", "The states at the Fermi level are averaged over about 0.1 eV.", "A label such as Pt1 counts that element's sites, in the structure's order.", "The formation energy is relative to hcp Sc (ferromagnetic in r²SCAN, unlike the real metal; the moments lower that metal by about 40 meV per Sc atom) and fcc Pt.", "Our list of phases has no other structure of this formula, so none was compared."], "values": {"formation_energy_eV_per_atom": -0.518, "energy_above_hull_meV_per_atom": 0, "cohesive_energy_eV_per_atom": 6.01, "band_gap_eV": 0.0, "states_at_fermi_level_per_eV_per_atom": 1.04, "unenhanced_sommerfeld_coefficient_mJ_per_K2_per_mol_of_atoms": 2.45, "density_g_per_cm3": 19.13, "volume_Å3_per_atom": 15.48, "magnetic_order": "none", "formation_energy_with_spin_orbit_eV_per_atom": -0.497, "band_gap_with_spin_orbit_eV": 0.0, "states_at_fermi_level_with_spin_orbit_per_eV_per_atom": 1.06, "dimensions_of_bonding": 3, "is_polar": false, "nearest_neighbours_Å": {"Pt–Pt": 2.77, "Sc–Pt": 2.78}, "neighbours": {"Sc": "12 Pt at 2.78 Å [cuboctahedron]", "Pt1": "10 Pt at 2.77 to 2.83 Å and 2 Sc at 2.78 Å [cuboctahedron]", "Pt2": "1 Sc at 2.78 Å and 11 Pt at 2.79 to 2.84 Å [cuboctahedron]"}, "shortest_distances_of_other_pairs_Å": {"Sc–Sc": 3.95}, "lowest_mixture_of_other_formulas": [{"formula": "ScPt5", "space_group": "Cmmm", "share_of_atoms": 0.667, "formation_energy_eV_per_atom": -0.752, "structure_is_from": "Alexandria"}, {"formula": "Pt", "share_of_atoms": 0.333}], "energy_above_that_mixture_meV_per_atom": -16}, "structure": {"cell": {"a": 8.401, "c": 3.949}, "sites": [["Sc", "2a", 0, 0, 0], ["Pt", "8h", 0.3354, 0.3354, 0], ["Pt", "8i", 0.3312, 0, 0]], "relaxed_in": "r²SCAN", "before_relaxation": {"source": "a calculated one, made by putting other elements into a structure from the Materials Project or the Crystallography Open Database and relaxing it with the learned potential PET-OMat", "space_group": "I4/mmm", "cell": {"a": 8.453, "c": 3.98}, "sites": [["Sc", "2a", 0, 0, 0], ["Pt", "8h", 0.3353, 0.3353, 0], ["Pt", "8i", 0.3313, 0, 0]]}}, "notes_on_the_results": {"notes": ["The relaxed crystal is itself among the listed phases, one from OQMD.", "No lower state came from starting with parallel or opposed spins."]}, "run_times": {"relaxation_and_ground_state": ["The learned potential PET-MAD, first guess at the structure, which DFT may not use (9 atoms): 13 s on 4 vCPUs (AMD EPYC).", "Our DFT code, r²SCAN single point, 10 runs (9 atoms): from 9 s (320 k-points, light settings) to 16 s (320 k-points, spin-polarised, light settings) on 4 vCPUs (AMD EPYC), summing to 2.1 min.", "Our DFT code, r²SCAN single point, 8 runs (spin-polarised, light settings): from 7 s to 14 s (both of those: 9 atoms, 320 k-points) on 16 vCPUs (AMD EPYC), summing to 95 s.", "Our DFT code, r²SCAN relaxation (9 atoms, 320 k-points, 5 steps): 15 s on 4 vCPUs (AMD EPYC).", "Our DFT code, r²SCAN relaxation (9 atoms, 648 k-points, 4 steps): 11 s on 16 vCPUs (AMD EPYC).", "Our DFT code, r²SCAN single point with band energies (9 atoms, 320 k-points, bands at 150 k-points): 17 s on 4 vCPUs (AMD EPYC).", "Our DFT code, r²SCAN single point with density of states (9 atoms, 192 k-points, 1,536-point k-mesh for the density of states): 17 s on 4 vCPUs (AMD EPYC).", "Our DFT code, r²SCAN+SOC single point with density of states (9 atoms, 192 k-points, 1,536-point k-mesh for the density of states): 21 s on 16 vCPUs (AMD EPYC).", "Together these used 46 vCPU-minutes."]}}